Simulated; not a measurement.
{"formula": "Sc2Pt3Al9", "space_group": "C2/c", "property": "Bader charges", "method": {"name": "r²SCAN, with Bader's analysis of the density", "program": "our DFT code", "known_error": "In our tests on over 100 crystals, our DFT code's and VASP's mean charges of an element differed by 0.01 e in the median, and by about 0.3 e at most, in perchlorates, where our DFT code's match a calculation with all the electrons."}, "notes": ["Sites are numbered by element in the order of the structure's list, and are given only where an element's atoms differ by 0.05 e or more.", "A Bader charge is not an oxidation state: in a salt it's usually smaller, and in an alloy it also counts how the atoms share the space.", "Our own script averages the atoms' charges, and gives any maximum of the density on a bond between two like atoms of a non-metal or metalloid to those atoms.", "Electrons between the atoms, as in an electride, count as an atom's unless the density has a maximum there.", "The values leave out spin–orbit coupling.", "The remaining notes are on the crystal's structure and ground state.", "r²SCAN can give a metal moments that are too large, or that the real one lacks, and can choose the wrong order."], "values": {"mean_charges_e": {"Sc": 1.39, "Pt": -4.83, "Al": 1.3}, "charges_of_unlike_sites_e": {"Al1": 1.05, "Al2": 1.42, "Al3": 1.04, "Al4": 1.45, "Al5": 1.41}, "mean_basin_volumes_Å3": {"Sc": 12.3, "Pt": 37.7, "Al": 9.8}}, "structure": {"cell": {"a": 13.042, "b": 7.509, "c": 10.196, "beta": 115.14}, "sites": [["Sc", "8f", 0.1689, 0.0839, 0.2498], ["Pt", "4c", 0.25, 0.25, 0], ["Pt", "8f", 0.0858, 0.2424, 0.5003], ["Al", "4e", 0, 0.3693, 0.25], ["Al", "8f", 0.0578, 0.0803, 0.9225], ["Al", "8f", 0.1049, 0.3131, 0.7485], ["Al", "8f", 0.1066, 0.4144, 0.0669], ["Al", "8f", 0.2259, 0.4153, 0.4247]], "relaxed_in": "r²SCAN", "starting_structure": "a calculated one from the Alexandria database"}, "ground_state": {"method": "r²SCAN", "program": "our DFT code", "energy_above_hull_meV_per_atom": 36, "magnetic_order": "ferromagnetic"}, "run_times": {"this_property": ["Our DFT code, r²SCAN single point with Bader charges (28 atoms, 256 k-points, spin-polarised): 2.1 min on 16 vCPUs (AMD EPYC)."]}}